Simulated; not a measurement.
{"formula": "C6H12N2O5", "space_group": "C2/c", "property": "effective masses", "method": {"name": "r²SCAN+rVV10 without spin–orbit coupling or phonons, as the bare bands' conductivity masses, averaged over each edge's carriers at 300 K", "program": "The DFT code and BoltzTraP2 26.3.1"}, "notes": ["A carrier's mass is the harmonic mean over directions.", "The distance to the next band is the least at one k-point, among the states within 0.1 eV of the edge.", "Coordinates of k are in the reciprocal axes of the conventional cell.", "The remaining notes are on the crystal's structure and ground state.", "In a crystal of molecules, the gap in r²SCAN+rVV10 was typically 35 to 45% narrower than by G₀W₀ in our tests."], "values": {"electron_mass_mₑ": 3.3, "electron_masses_by_direction_mₑ": {"at 11° from [10−1]": 2.0, "along b": 3.5, "at 2° from [101]": 7.9}, "electron_density_of_states_mass_mₑ": 4.3, "effective_density_of_conduction_states_at_300_K_per_cm3": 2.2e+20, "conduction_bottom_at": "zone-boundary point k = (1, 0, 0)", "distance_to_the_next_conduction_band_eV": 0.0, "hole_mass_mₑ": 8.3, "hole_masses_by_direction_mₑ": {"at 4° from c": 4.2, "along b": 14, "at 4° from the normal to the bc plane": 18}, "hole_density_of_states_mass_mₑ": 9.1, "effective_density_of_valence_states_at_300_K_per_cm3": 6.9e+20, "valence_top_at": "near k = (0, 0.28, 0)", "distance_to_the_next_valence_band_eV": 0.0}, "structure": {"cell": {"a": 13.913, "b": 4.997, "c": 11.844, "beta": 99.96}, "sites": [["C", "8f", 0.0658, 0.0659, 0.1999], ["C", "8f", 0.1438, 0.1086, 0.6666], ["C", "8f", 0.1634, 0.4596, 0.5409], ["H", "8f", 0.0256, 0.1712, 0.1249], ["H", "8f", 0.0494, 0.3863, 0.926], ["H", "8f", 0.1014, 0.2141, 0.2619], ["H", "8f", 0.1626, 0.2294, 0.9329], ["H", "8f", 0.1775, 0.2314, 0.7385], ["H", "8f", 0.2002, -0.013, 0.638], ["O", "4e", 0, 0.9054, 0.25], ["O", "8f", 0.1003, 0.2813, 0.5736], ["O", "8f", 0.2491, 0.4727, 0.5885], ["N", "8f", 0.1222, 0.3866, 0.9535]], "relaxed_in": "r²SCAN+rVV10", "starting_structure": "a measured one from the Crystallography Open Database"}, "ground_state": {"method": "r²SCAN+rVV10", "program": "dft", "energy_above_hull_meV_per_atom": 166, "magnetic_order": "none"}, "notes_on_the_results": {"notes": ["The remaining notes are on the crystal's structure and ground state.", "Its volume ends 9% smaller than in the measured structure from which it began. The calculation leaves out thermal and zero-point expansion."], "on_the_method": {"known_error": "We have no test on crystals of molecules or on bands as narrow as its electrons' and holes', whose masses depend strongly on the functional, and whose real carriers often hop as small polarons."}}, "run_times": {"this_property": ["r²SCAN+rVV10 single point with band energies, 7 runs (50 atoms, 24 k-points): from 8 s (bands at 2 k-points) to 34 s (bands at 320 k-points) on 16 vCPUs (AMD EPYC), summing to 2.3 min.", "BoltzTraP2, band interpolation and Boltzmann transport (50 atoms, 7 bands, 535 irreducible k-points): 18 s on 4 vCPUs (Intel Xeon).", "Together these used 39 vCPU-minutes."]}}